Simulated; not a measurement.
{"formula": "Sm", "space_group": "R-3m", "property": "sound speeds, the Debye temperature, and rough estimates of the thermal conductivity", "method": {"name": "Christoffel's equation for sound, starting from the crystal as relaxed in optB88-vdW", "program": "VASP 6.6.1", "run_in": "optB88-vdW", "by_quantity": ["Debye temperature, longitudinal speed of sound, transverse speed of sound: optB88-vdW, from the elastic constants"], "in_general": "The elastic constants, from strained cells in the ground state's own method, give the speeds and the Debye temperature. Cahill's model gives the conductivity of a glass, and Slack's formula a rough one for the crystal, with no scattering calculated and the anharmonicity guessed from Poisson's ratio. In our test on 51 measured crystals, with r²SCAN's elastic constants, Slack's was typically off by a factor of 2.6, either way. The ground state's own program gives the stresses. Our own scripts fit the elastic constants to them, and apply the published formulas.", "caveats": ["Our PAW files hold the 4f electrons of Sm in the core, as those of a trivalent ion, so its 4f moments and levels are left out unless a method treats that shell by name."]}, "values": {"longitudinal_sound_speed_of_a_polycrystal_in_km/s": 3.04, "shear_sound_speed_of_a_polycrystal_in_km/s": 1.74, "Debye_mean_of_the_sound_speeds_in_km/s": 1.92, "highest_sound_speed_in_any_direction_in_km/s": 3.22, "lowest_sound_speed_in_any_direction_in_km/s": 1.56, "acoustic_impedance_of_a_polycrystal_in_MRayl": 23.1, "Debye_temperature_from_the_elastic_constants_in_K": 179, "least_lattice_thermal_conductivity_at_300_K_by_Cahill's_model_in_W/(m_K)": 0.34, "lattice_thermal_conductivity_at_300_K_by_Slack's_formula_in_W/(m_K)": null}, "structure": {"cell": {"a": 3.616, "c": 26.1}, "sites": [["Sm", "3a", 0, 0, 0], ["Sm", "6c", 0, 0, 0.2225]], "relaxed_in": "optB88-vdW", "starting_structure": "a measured one from the Crystallography Open Database"}, "notes_on_the_results": {"notes": ["Sound, from the elastic constants by VASP's optB88-vdW: in a polycrystal 3.04 km/s lengthwise and 1.74 in shear, from a bulk modulus of 39.6 GPa, a shear modulus of 22.9 GPa and a density of 7.60 g/cm³. Its acoustic impedance is 23.1 MRayl.", "The three waves' speeds in km/s are 3.09, 1.83 and 1.56 along a; 3.22, 1.62 and 1.62 along c. Over all directions they range from 1.56 to 3.22.", "Debye temperature: 179 K, from a mean speed of 1.92 km/s, which is over the single crystal's directions and weights the slowest waves most.", "Cahill's model gives 0.34 W/(m K) at 300 K for the conductivity that its lattice would have as a glass, which is roughly the least that it could have.", "In optB88-vdW it is a metal, whose electrons carry and scatter heat, so Slack's estimate is left out."]}, "run_times": {"this_calculation": ["The learned potential PET-OMat, finite-difference Hessian to precondition DFT's relaxation, 4 runs (3 atoms): 9 to 10 s each on 4 vCPUs (Intel Xeon), summing to 37 s.", "VASP, optB88-vdW relaxation in a fixed cell for the elastic constants, 4 runs (3 atoms, 20×20×20 k-mesh): from 14 min (2 steps) to 24 min (3 steps) on 16 vCPUs, summing to 76 min.", "Together these used 20 vCPU-hours."]}}